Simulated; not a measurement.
{"formula": "Th(AsO4)Br", "space_group": "C2/m", "property": "orbital make-up of the electronic states", "method": {"name": "r²SCAN, with Löwdin's projections of the states", "program": "our DFT code", "known_error": "In our tests on 61 crystals, our DFT code and VASP agreed within 0.05 eV on a centre and 1 point on a share nine times in ten, but another choice of orbitals often changes a share by 10 to 60% of itself, and typically moves a centre by 0.1 eV, or by 0.3 for an early metal's d and 0.7 for a metal's p."}, "notes": ["Our DFT code projects the states on free atoms' orbitals, made orthogonal by Löwdin's method, and our own script averages over energy, so counts and shares are approximate.", "A shell's centre is the mean energy of the middle 80% of its filled states, over all its element's atoms, and its marks are the means around their 10% and 90% points. Its count includes its share of the bonds, so a formally empty shell has one too.", "What a shell has below the lowest energy that is counted, as in the 2s bands of N, O and F, is left out, so its count can be short.", "Energies are from the valence-band top, and states are counted down to −12 eV, or −17 for As 4s. A shell may have gaps between its marks, so its centre is a mean and needn't be a level. Weight in a distant band can pull a mark far out, and the centre too.", "The shares of the highest filled and the lowest empty state are means over any states that are degenerate with them. Those within 0.3 eV can differ, since a flatter band nearby can outweigh that state.", "In reality the 5f states of Th are much changed by spin–orbit coupling and by correlation, which are left out, so their figures are only a rough guide.", "The rest of the states lies in shells that aren't named, such as most elements' outer s, or in no orbital, as between the atoms. Most metals' empty p shells aren't projected on, so their neighbours' counts and shares take in part of that weight.", "The d shell of Th is wide enough to take in part of the neighbours' states, so its weight in the filled states can be too high.", "The f shell of Th is empty in the free atom, so its count is mixed in from other states, and its weight in the filled states depends much on the projection.", "r²SCAN puts the empty f levels of Th too low, so their share of the lowest empty states can be too high.", "These states are calculated without spin–orbit coupling, which would split Br 4p, Th 5f and Th 6d.", "The remaining notes are on the crystal's structure and ground state.", "The gap in r²SCAN is typically 20 to 30% too narrow, by our tests."], "values": {"filled_shells": {"Th 6d": {"electrons_per_atom": 1.4, "centre_eV": -4.21, "lower_mark_eV": -7.2, "upper_mark_eV": -1.8}, "Th 5f": {"electrons_per_atom": 0.6, "centre_eV": -3.12, "lower_mark_eV": -6.4, "upper_mark_eV": -1.2}, "As 4s": {"electrons_per_atom": 0.5, "centre_eV": -9.62, "lower_mark_eV": -14.0, "upper_mark_eV": -9.1}, "As 4p": {"electrons_per_atom": 1.1, "centre_eV": -6.04, "lower_mark_eV": -6.5, "upper_mark_eV": -4.3}, "O 2p": {"electrons_per_atom": 4.8, "centre_eV": -3.66, "lower_mark_eV": -6.7, "upper_mark_eV": -2.0}, "Br 4p": {"electrons_per_atom": 5.4, "centre_eV": -1.34, "lower_mark_eV": -2.9, "upper_mark_eV": -0.5}}, "shares_within_0.3_eV_of_the_valence_band_top_percent": {"Br 4p": 90, "Th 6d": 3, "Th 5f": 3, "O 2p": 1, "the rest": 2}, "shares_within_0.3_eV_of_the_conduction_band_bottom_percent": {"Th 5f": 54, "As 4s": 18, "O 2p": 9, "Th 6d": 8, "As 4p": 1, "the rest": 10}, "shares_of_the_highest_filled_state_percent": {"Br 4p": 89, "Th 5f": 4, "Th 6d": 3, "O 2p": 2, "the rest": 2}, "shares_of_the_lowest_empty_state_percent": {"Th 5f": 45, "As 4s": 21, "O 2p": 11, "Th 6d": 11, "the rest": 11}}, "structure": {"cell": {"a": 10.423, "b": 7.156, "c": 6.86, "beta": 104.85}, "sites": [["Th", "4i", 0.2437, 0, 0.1475], ["As", "4i", 0.3656, 0, 0.7356], ["O", "4i", 0.2913, 0, 0.4898], ["O", "4i", 0.4701, 0, 0.2223], ["O", "8j", 0.1893, 0.3199, 0.1425], ["Br", "4i", 0.0211, 0, 0.7568]], "relaxed_in": "r²SCAN", "starting_structure": "a calculated one from the Alexandria database"}, "ground_state": {"method": "r²SCAN", "program": "our DFT code", "energy_above_hull_meV_per_atom": 0, "magnetic_order": "none"}, "run_times": {"this_property": ["Our DFT code, r²SCAN single point with density of states (14 atoms, 100 k-points, 900-point k-mesh for the density of states): 42 s on 16 vCPUs (Intel Xeon)."]}}